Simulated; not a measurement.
{"formula": "LaRuSi2", "space_group": "P2_1/m", "property": "Raman spectrum", "method": {"name": "harmonic modes at Γ, from force constants by perturbation theory in r²SCAN", "program": "The DFT code, with our own scripts for the modes and their symmetries", "known_error": "In our tests on 8 metals, half of 23 measured Raman lines were met within 2.1%, but three were 13 to 15% off."}, "notes": ["Only a few kinds of bond are examined in naming a mode's motion, so it may also stretch others.", "The lines' areas aren't calculated.", "The k-points can move a metal's low modes far: in our tests a denser mesh raised one by half in one metal, and made a large imaginary one real in another."], "caution": "Some of these results are doubtful; see the notes after them.", "structure": {"cell": {"a": 4.54, "b": 4.121, "c": 8.388, "beta": 102.69}, "sites": [["La", "2e", 0.0927, 0.25, 0.2017], ["Ru", "2e", 0.38, 0.25, 0.6106], ["Si", "2e", 0.4616, 0.25, 0.9077], ["Si", "2e", 0.8293, 0.25, 0.5062]], "relaxed_in": "r²SCAN", "starting_structure": "a calculated one from the Materials Project"}, "values": {"lines_allowed_by_symmetry": 12, "strongest_line_cm-1": null, "strongest_line_percent_of_area": null, "strongest_line_efficiency_1e-9_per_cm_per_sr": null, "total_efficiency_1e-9_per_cm_per_sr": null, "lines": [{"frequency_cm-1": 98, "symmetry": "Ag", "kinetic_energy_and_motion": "La 94%"}, {"frequency_cm-1": 107, "symmetry": "Bg", "kinetic_energy_and_motion": "La 98%"}, {"frequency_cm-1": 139, "symmetry": "Ag", "kinetic_energy_and_motion": "La 97%"}, {"frequency_cm-1": 171, "symmetry": "Bg", "kinetic_energy_and_motion": "Ru 91%"}, {"frequency_cm-1": 179, "symmetry": "Ag", "kinetic_energy_and_motion": "Ru 86%"}, {"frequency_cm-1": 200, "symmetry": "Ag", "kinetic_energy_and_motion": "Ru 88%"}, {"frequency_cm-1": 213, "symmetry": "Ag", "kinetic_energy_and_motion": "Si 81%"}, {"frequency_cm-1": 283, "symmetry": "Bg", "kinetic_energy_and_motion": "Si 96%"}, {"frequency_cm-1": 283, "symmetry": "Ag", "kinetic_energy_and_motion": "Si 98%"}, {"frequency_cm-1": 344, "symmetry": "Ag", "kinetic_energy_and_motion": "Si 95%; stretches Ru–Si"}, {"frequency_cm-1": 398, "symmetry": "Ag", "kinetic_energy_and_motion": "Si 94%; stretches Ru–Si"}, {"frequency_cm-1": 400, "symmetry": "Bg", "kinetic_energy_and_motion": "Si 93%; stretches Ru–Si"}], "optical_modes_by_where_symmetry_allows_them": {"Raman": "8Ag + 4Bg", "infrared": "3Au + 6Bu"}}, "ground_state": {"method": "r²SCAN", "program": "dft", "energy_above_hull_meV_per_atom": 0, "magnetic_order": "none"}, "notes_on_the_results": {"notes": ["In r²SCAN the crystal has no gap, so any laser would be in resonance.", "A separate calculation of its harmonic spectrum, by frozen waves, found no imaginary mode at its own wavevectors."]}, "run_times": {"this_property": ["r²SCAN DFPT Γ-point phonons with their ground state (8 atoms, 594 k-points): 9.2 min on 16 vCPUs (AMD EPYC)."]}}